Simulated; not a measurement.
{"formula": "Tl3Cu3Ta2S8", "space_group": "C2", "property": "point defect", "of": {"defect": "Tl vacancy", "site": ["Tl", "2a", 0, 0, 0]}, "method": {"name": "HSE06 supercell at one k-point, with the atoms held where r²SCAN+rVV10 left them after a search in PBEsol, and corrected for its size", "program": "VASP 6.6.1, with our DFT code for the band gap and the permittivities, and pydefect 0.10.1 for the correction"}, "notes": ["A shallow level's depth isn't the hybrid's own, since the model takes its mass and permittivity from the study in r²SCAN. In such a compound of Tl, HSE06's gap may be too wide as well as too narrow, and the levels' depths err with it.", "The remaining notes are on the crystal's structure and ground state.", "r²SCAN+rVV10 puts Cu's and Ag's filled d levels too high, so such a compound's gap is typically 0.6 to 1.1 eV too narrow, and can close.", "With spin–orbit coupling a gap in r²SCAN+rVV10 is usually too narrow, so it needn't be nearer the real one than the gap without."], "caution": "Some of these results are doubtful; see the notes after them.", "values": {"host_band_gap_eV": 2.62, "stable_charges": [0, -1], "transition_levels": [{"charges": "0/-1", "above_valence_band_eV": 0.07, "below_conduction_band_eV": 2.55, "kind": "shallow acceptor"}]}, "structure": {"cell": {"a": 19.234, "b": 5.514, "c": 7.237, "beta": 96.31}, "sites": [["Tl", "2a", 0, 0, 0], ["Tl", "4c", 0.1785, 0.5091, 0.2071], ["Cu", "2b", 0, 0.747, 0.5], ["Cu", "4c", 0.1263, 0.2452, 0.6808], ["Ta", "4c", 0.1317, 0.7449, 0.6911], ["S", "4c", 0.0383, 0.5094, 0.7564], ["S", "4c", 0.0945, 0.9798, 0.436], ["S", "4c", 0.1663, 1.0016, 0.9319], ["S", "4c", 0.2191, 0.4918, 0.6293]], "relaxed_in": "r²SCAN+rVV10", "starting_structure": "a calculated one from the Materials Project"}, "ground_state": {"method": "r²SCAN+rVV10", "program": "our DFT code", "energy_above_hull_meV_per_atom": 0, "magnetic_order": "none"}, "notes_on_the_results": {"notes": ["Charges from +1 to −1 were calculated, in a supercell of 64 atoms whose images lie 11.7 Å apart. There, at one mean-value k-point, away from Γ, VASP relaxed six defect structures with PBEsol, and then, with r²SCAN+rVV10, the best at each charge that the defect held. A relaxation stops, often at its first step in the second functional, once it is predicted to gain under 4 meV more in the first or 8 meV in the second, and that gain is counted. One that runs out of steps may have up to 50 meV left. The size correction (after Kumagai and Oba) uses a static permittivity of 13.4 to 18.8 by axis. Of two sites it is on the one that is lowest at a charge of −1, by 0.13 eV in PBEsol. Its other charges were started only there, and on another site its levels may differ.", "VASP then ran HSE06 on two of the defect's structures and on the perfect cell, with the atoms held. Those are the states that were stable in r²SCAN or might become so, and the hybrid hasn't tested any other charge. The valence-band top is the perfect cell's highest level, moved by r²SCAN's step from its k-point to the true top, and the gap of 2.6 eV is HSE06's by our DFT code. These values leave out spin–orbit coupling, which narrows the ground state's gap by 0.22 eV.", "As the Fermi level rises through the gap, the defect's charge goes from 0 to −1. (0/−1) is shallow: no deeper state of its hole was found, and a hydrogen-like model with a calculated band mass of 1.3 free-electron masses binds it by roughly 0.067 eV. No positive state was found to be stable in the gap.", "Counting from the valence-band top, the study from r²SCAN+rVV10's energies, in the same gap, has (0/−1) shallow, about 0.067 eV from the valence-band top by a hydrogen-like model.", "At a charge of −1, its 8 nearest S (at first 3.29 to 3.47 Å away) move about 0.05 Å outwards, its 4 nearest Cu (at first 3.78 to 3.88 Å away) move by under 0.05 Å on average, and its 2 nearest Ta (at first 3.83 Å away) move about 0.05 Å inwards.", "In HSE06 some of the charge is in a band at a charge of 0, so that state is left out.", "These further numbers aren't settled. A state at a charge of 0 isn't counted, since some of the charge is in a band. If it is counted, then by HSE06's own states, at 0 and −1, (0/−1) lies 0.18 eV above the valence-band top. The energy of so spread a hole depends on the cell. At its one k-point, the perfect crystal's highest filled level lies 0.06 eV below the valence-band top, and the hole gains up to 0.09 eV by exchange with itself."], "on_the_method": {"known_error": "This sort of defect wasn't checked systematically, but donors' levels deeper than 0.1 eV were 0.3 eV from measured ones on average, and anion vacancies' 0.5 eV."}}, "run_times": {"this_property": ["Our DFT code, r²SCAN single point (16 atoms, 30 k-points): 19 s on 4 vCPUs (AMD EPYC).", "Our DFT code, r²SCAN single point (16 atoms, 135 k-points): 12 s on 16 vCPUs (AMD EPYC).", "Our DFT code, r²SCAN single point with band energies, 2 runs (16 atoms, 30 k-points): 11 s (bands at 27 k-points) and 27 s (bands at 79 k-points) on 16 vCPUs (AMD EPYC).", "Our DFT code, HSE06 single point with band energies (16 atoms, 30 k-points, bands at 2 k-points): 3.1 min on 16 vCPUs (Intel Xeon).", "Our DFT code, r²SCAN single point with band energies (16 atoms, 48 k-points, bands at 4 k-points): 36 s on 4 vCPUs (Intel Xeon).", "Our DFT code, r²SCAN DFPT Γ-point phonons, permittivity and Born charges with their ground state (16 atoms, 48 k-points, further k-points of its own for the field's response): 2.4 min on 16 vCPUs (Intel Xeon).", "Our DFT code, r²SCAN DFPT Γ-point phonons with their ground state (16 atoms, 162 k-points): 4.1 min on 16 vCPUs (Intel Xeon).", "pydefect, finite-size charge corrections, 6 runs: 2 to 3 s each on 4 vCPUs, summing to 15 s.", "Its runs, timed or not, include those on the perfect crystal, and the semilocal search for the defect's structures."]}}